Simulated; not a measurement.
{"material": "amorphous MgSiO₃ on Ge₇Sn", "family": "amorphous insulators on silicon, germanium and other cubic channels", "design": {"channel": "Ge7Sn", "host": "Mg", "guest": "Si", "share": 0.5, "nitrogen": 0}, "what": "one periodic stack of amorphous MgSiO₃ and Ge₇Sn(001), with two interfaces", "formula": "Mg31Sn12Ge76O109Si31", "method": "A stack is periodic, with two abrupt interfaces on Ge₇Sn(001), and has no native oxide, interlayer, hydrogen or fixed charge. The insulator has just enough extra anions to take the electrons of the faces' cut bonds. The channel is an unstrained, ordered cell of eight atoms, and not a random alloy. The insulator was melted and quenched between the faces by the learned potential PET-MAD, with every mass set to 25 u, under restraints that keep the channel whole, its back bonds free of anions, the anions apart and the film unpolarised. Then r²SCAN relaxed it for up to about eight steps at one k-point, with the channel's inner planes held, and lined up the two sides by the potentials at their atoms. The insulator's edges are medians over 6 cells of the glass alone, which PET-MAD quenched and r²SCAN relaxed. They are from PBE0 with 1/ε∞ of exact exchange, in one snapshot of PET-MAD's zero-point and 300 K vibrations. The channel's edges are HSE06's at r²SCAN's lattice, with the valence edge raised as spin–orbit coupling raises r²SCAN's. The code is our DFT code, but for the channel's lattice and spin–orbit shift and the glass's ε∞, which are VASP's.", "check_against_measurements": {"summary": "This method failed its check, against internal photoemission from one group on 12 channels and photoemission from seven groups on silicon. Between channels, a change in the insulator's conduction edge over the channel's valence edge was 0.68 eV off (root mean square), where 0.5 was allowed and predicting no change gives 0.70. A change of insulator was 0.69 eV off for electrons, against 0.64, and 0.87 for holes, against 0.92. Without silica, both were about twice as far off as predicting no change. Against internal photoemission, the conduction edges of insulators other than silica lay 0.5 eV too low on silicon, on average, and 0.5 eV too high on germanium. Barriers for holes were 0.7 eV too high on average, and Al₂O₃'s and HfO₂'s on silicon 0.9 to 2.3 eV too high. Nine of the alloy channels weren't compared, SiGe among them. The channel's gap, which the barrier for electrons subtracts, is unchecked, as are the density, the permittivity and the bonds.", "properties": {}}, "caveats": ["The potential feels no long-range field, and it sets where the ions near the interface end up, and so the interface's dipole. Melting eight pairs again in r²SCAN moved their mean barriers by up to 0.7 eV, and the standard errors leave that out.", "A stack has a gap if r²SCAN gives it over 0.3 eV at its one k-point. The others are averaged in, and the mean is unsound if they are the majority.", "By our own rule, a cell is partly crystallised if its cations' strongest Bragg peak is over half a perfect crystal's. Glassy ones have 0.15 to 0.4 of it, and some lie between.", "The hybrid's gaps of these glasses can miss those of real films by about 2 eV either way. Silica's is 9.9 eV against a measured 8.9 (Afanas'ev and Stesmans, 2000)."], "caution": "Some of these results are doubtful; see the notes after them.", "this_stack": {"electron_barrier_ev": 3.738, "hole_barrier_ev": 4.104, "r2scan_gap_at_one_k_point_ev": 0.533}, "mean_of_all_stacks": {"electron_barrier_ev": 3.908, "hole_barrier_ev": 3.934, "percent_with_a_gap": 70.0}, "partly_crystallised": false, "strongest_bragg_peak_of_the_cations": 0.201, "mean_atom_of_the_channel_faces": {"bonds_to_insulator_anions": 2.062, "bonds_to_insulator_cations": 0.125, "bonds_along_the_face": 0.0, "share_with_under_four_bonds": 0.062}, "largest_force_left_ev_angstrom": 0.127, "quench_ps": 14.4, "structure_from_learned_potential": {"lattice_angstrom": [[11.592, 0.0, 0.0], [0.0, 11.592, 0.0], [0.0, 0.0, 32.989]], "sites_fractional": [["Ge", 0.006, 0.9873, 0.4304], ["Ge", 0.2037, 0.2069, 0.4396], ["Ge", 0.0471, 0.5067, 0.4425], ["Ge", 0.2479, 0.7587, 0.4439], ["Ge", 0.4795, 0.9686, 0.4493], ["Ge", 0.7292, 0.2627, 0.4406], ["Ge", 0.5115, 0.4615, 0.4512], ["Ge", 0.8006, 0.806, 0.4683], ["Ge", 0.1269, 0.3655, 0.3939], ["Sn", 0.3797, 0.1185, 0.3995], ["Ge", 0.1323, 0.8626, 0.3913], ["Sn", 0.3876, 0.6148, 0.4056], ["Ge", 0.6182, 0.3757, 0.3917], ["Sn", 0.8654, 0.1314, 0.3966], ["Ge", 0.6433, 0.8633, 0.4049], ["Sn", 0.8666, 0.633, 0.4083], ["Ge", 0.0, 0.2528, 0.3504], ["Ge", 0.2499, 0.9964, 0.3512], ["Ge", 0.9963, 0.7428, 0.3529], ["Ge", 0.2545, 0.497, 0.3539], ["Ge", 0.4988, 0.2504, 0.3509], ["Ge", 0.7394, 0.9939, 0.3531], ["Ge", 0.5082, 0.7522, 0.3565], ["Ge", 0.7501, 0.5035, 0.354], ["Ge", 0.125, 0.125, 0.3089], ["Ge", 0.375, 0.375, 0.3089], ["Ge", 0.125, 0.625, 0.3089], ["Ge", 0.375, 0.875, 0.3089], ["Ge", 0.625, 0.125, 0.3089], ["Ge", 0.875, 0.375, 0.3089], ["Ge", 0.625, 0.625, 0.3089], ["Ge", 0.875, 0.875, 0.3089], ["Ge", 0.0041, 0.9959, 0.2665], ["Ge", 0.2459, 0.2541, 0.2665], ["Ge", 0.0041, 0.4959, 0.2665], ["Ge", 0.2459, 0.7541, 0.2665], ["Ge", 0.5041, 0.9959, 0.2665], ["Ge", 0.7459, 0.2541, 0.2665], ["Ge", 0.5041, 0.4959, 0.2665], ["Ge", 0.7459, 0.7541, 0.2665], ["Ge", 0.125, 0.375, 0.2211], ["Sn", 0.375, 0.125, 0.2211], ["Ge", 0.125, 0.875, 0.2211], ["Sn", 0.375, 0.625, 0.2211], ["Ge", 0.625, 0.375, 0.2211], ["Sn", 0.875, 0.125, 0.2211], ["Ge", 0.625, 0.875, 0.2211], ["Sn", 0.875, 0.625, 0.2211], ["Ge", 0.0041, 0.2541, 0.1757], ["Ge", 0.2459, 0.9959, 0.1757], ["Ge", 0.0041, 0.7541, 0.1757], ["Ge", 0.2459, 0.4959, 0.1757], ["Ge", 0.5041, 0.2541, 0.1757], ["Ge", 0.7459, 0.9959, 0.1757], ["Ge", 0.5041, 0.7541, 0.1757], ["Ge", 0.7459, 0.4959, 0.1757], ["Ge", 0.125, 0.125, 0.1332], ["Ge", 0.375, 0.375, 0.1332], ["Ge", 0.125, 0.625, 0.1332], ["Ge", 0.375, 0.875, 0.1332], ["Ge", 0.625, 0.125, 0.1332], ["Ge", 0.875, 0.375, 0.1332], ["Ge", 0.625, 0.625, 0.1332], ["Ge", 0.875, 0.875, 0.1332], ["Ge", 0.0027, 0.998, 0.0901], ["Ge", 0.2437, 0.2621, 0.0905], ["Ge", 0.9999, 0.5018, 0.0909], ["Ge", 0.2543, 0.7523, 0.0906], ["Ge", 0.5055, 0.9959, 0.0895], ["Ge", 0.7562, 0.2448, 0.0918], ["Ge", 0.5172, 0.4877, 0.0897], ["Ge", 0.7514, 0.755, 0.0866], ["Ge", 0.1268, 0.3912, 0.0452], ["Sn", 0.3788, 0.1366, 0.0468], ["Ge", 0.136, 0.8829, 0.0484], ["Sn", 0.3998, 0.6322, 0.0469], ["Ge", 0.6619, 0.3795, 0.0456], ["Sn", 0.9065, 0.1494, 0.042], ["Ge", 0.6407, 0.8938, 0.0423], ["Sn", 0.8963, 0.6339, 0.038], ["Ge", 0.0707, 0.2642, 0.9858], ["Ge", 0.229, 0.0272, 0.0027], ["Ge", 0.0427, 0.7712, 0.9944], ["Ge", 0.2275, 0.5546, 0.0054], ["Ge", 0.5395, 0.2453, 0.0075], ["Ge", 0.7468, 0.0436, 0.9973], ["Ge", 0.54, 0.7503, 0.9996], ["Ge", 0.8439, 0.4352, 0.9981], ["O", 0.0861, 0.4949, 0.7013], ["O", 0.1166, 0.6459, 0.4484], ["Si", 0.6027, 0.4745, 0.7039], ["Mg", 0.1897, 0.7665, 0.7781], ["O", 0.8879, 0.9606, 0.7742], ["O", 0.6283, 0.1393, 0.9833], ["Si", 0.2081, 0.5201, 0.9159], ["O", 0.6635, 0.6083, 0.703], ["O", 0.7433, 0.6846, 0.8325], ["Mg", 0.3112, 0.7677, 0.9349], ["O", 0.0551, 0.981, 0.6966], ["O", 0.2621, 0.48, 0.96], ["O", 0.7696, 0.8689, 0.8803], ["O", 0.0818, 0.673, 0.7523], ["O", 0.0816, 0.7179, 0.6733], ["O", 0.4446, 0.0692, 0.6536], ["O", 0.3075, 0.971, 0.9586], ["Mg", 0.1393, 0.9894, 0.5913], ["O", 0.8555, 0.9674, 0.6607], ["O", 0.6832, 0.13, 0.8517], ["Mg", 0.8454, 0.3681, 0.9076], ["Mg", 0.6755, 0.7943, 0.5936], ["Si", 0.8627, 0.3833, 0.6101], ["O", 0.4941, 0.2242, 0.7078], ["O", 0.34, 0.1328, 0.8982], ["Mg", 0.0672, 0.7193, 0.6105], ["O", 0.6251, 0.4866, 0.8538], ["O", 0.5206, 0.0024, 0.9174], ["O", 0.2903, 0.1282, 0.7098], ["O", 0.9362, 0.0292, 0.8675], ["O", 0.2932, 0.7601, 0.8247], ["O", 0.0124, 0.6643, 0.5524], ["Mg", 0.59, 0.0919, 0.6066], ["O", 0.1516, 0.5649, 0.6135], ["Si", 0.6494, 0.2152, 0.8139], ["Si", 0.8719, 0.2675, 0.7767], ["Si", 0.6857, 0.5896, 0.947], ["O", 0.1074, 0.2041, 0.7484], ["O", 0.8084, 0.3786, 0.4652], ["O", 0.7052, 0.3853, 0.5353], ["Mg", 0.1083, 0.3052, 0.8891], ["Mg", 0.607, 0.7586, 0.8081], ["O", 0.5087, 0.7996, 0.8549], ["O", 0.896, 0.6046, 0.707], ["O", 0.7728, 0.7698, 0.7437], ["Si", 0.4264, 0.1058, 0.7013], ["O", 0.9388, 0.1758, 0.8069], ["Si", 0.0437, 0.6291, 0.7087], ["Mg", 0.5139, 0.2246, 0.5121], ["O", 0.9232, 0.9035, 0.4658], ["O", 0.4579, 0.9925, 0.7287], ["O", 0.2843, 0.3483, 0.6458], ["Si", 0.8818, 0.6155, 0.5563], ["O", 0.5854, 0.6627, 0.6181], ["Mg", 0.1272, 0.6103, 0.5123], ["O", 0.8431, 0.1928, 0.7364], ["Si", 0.2593, 0.2758, 0.605], ["O", 0.5769, 0.504, 0.9411], ["O", 0.6331, 0.1974, 0.4724], ["O", 0.1028, 0.5876, 0.8397], ["O", 0.9031, 0.2683, 0.5845], ["O", 0.116, 0.2995, 0.6023], ["O", 0.3576, 0.8792, 0.4548], ["Si", 0.9893, 0.9846, 0.6534], ["O", 0.332, 0.8927, 0.8906], ["O", 0.5222, 0.478, 0.6612], ["O", 0.3202, 0.1987, 0.7881], ["O", 0.9313, 0.3332, 0.9672], ["Si", 0.3805, 0.0097, 0.9165], ["O", 0.4285, 0.0276, 0.5811], ["O", 0.6617, 0.8691, 0.6487], ["Mg", 0.2793, 0.3836, 0.5156], ["O", 0.6167, 0.9363, 0.5662], ["O", 0.4676, 0.3668, 0.891], ["O", 0.2287, 0.7518, 0.499], ["O", 0.0367, 0.8902, 0.621], ["Mg", 0.1022, 0.3843, 0.7451], ["O", 0.4415, 0.7831, 0.6911], ["Mg", 0.1666, 0.0902, 0.5135], ["Mg", 0.7971, 0.9925, 0.8342], ["O", 0.2558, 0.134, 0.6131], ["Si", 0.2604, 0.5951, 0.5855], ["Si", 0.2781, 0.8207, 0.5382], ["O", 0.724, 0.3627, 0.6148], ["O", 0.7737, 0.017, 0.9454], ["O", 0.9955, 0.8522, 0.9546], ["O", 0.535, 0.3014, 0.8198], ["Mg", 0.2754, 0.5913, 0.8425], ["Si", 0.2453, 0.2103, 0.7468], ["Si", 0.9887, 0.1515, 0.8531], ["Si", 0.6364, 0.3542, 0.5764], ["O", 0.237, 0.7385, 0.5767], ["O", 0.9491, 0.2549, 0.8834], ["O", 0.6833, 0.9123, 0.797], ["Mg", 0.6742, 0.2037, 0.7144], ["O", 0.2778, 0.633, 0.9013], ["Si", 0.7929, 0.7311, 0.8741], ["O", 0.666, 0.6581, 0.9894], ["Si", 0.7456, 0.4647, 0.4978], ["O", 0.8004, 0.7138, 0.5726], ["O", 0.9419, 0.3799, 0.7619], ["O", 0.2197, 0.9464, 0.5415], ["Si", 0.4116, 0.8498, 0.7311], ["Mg", 0.5859, 0.8417, 0.9063], ["O", 0.4811, 0.7748, 0.9511], ["Mg", 0.8999, 0.9365, 0.9166], ["Mg", 0.1089, 0.4317, 0.6456], ["Mg", 0.3265, 0.2959, 0.9232], ["O", 0.3769, 0.5818, 0.6115], ["O", 0.9287, 0.7006, 0.8816], ["O", 0.486, 0.8149, 0.7707], ["O", 0.8874, 0.502, 0.5864], ["Mg", 0.8724, 0.4201, 0.7064], ["O", 0.1066, 0.0839, 0.4569], ["O", 0.2607, 0.5373, 0.5415], ["O", 0.0983, 0.1086, 0.9941], ["O", 0.2742, 0.3489, 0.7365], ["O", 0.2653, 0.9269, 0.634], ["O", 0.7052, 0.6859, 0.912], ["O", 0.2398, 0.2298, 0.4904], ["O", 0.7972, 0.5029, 0.9498], ["Mg", 0.6555, 0.1194, 0.9145], ["O", 0.064, 0.1143, 0.5577], ["O", 0.1619, 0.2736, 0.9442], ["O", 0.7616, 0.5443, 0.7676], ["O", 0.1776, 0.6913, 0.9798], ["O", 0.4, 0.4771, 0.8226], ["O", 0.4191, 0.8311, 0.5401], ["O", 0.2377, 0.4119, 0.8862], ["Si", 0.5085, 0.4217, 0.8464], ["Mg", 0.3934, 0.371, 0.6899], ["Mg", 0.2886, 0.1168, 0.8386], ["O", 0.5408, 0.4543, 0.5823], ["Mg", 0.1798, 0.8613, 0.6838], ["O", 0.1286, 0.1644, 0.8529], ["O", 0.8362, 0.563, 0.512], ["Mg", 0.4138, 0.3563, 0.776], ["O", 0.7571, 0.307, 0.8037], ["Si", 0.383, 0.8542, 0.8436], ["Si", 0.5644, 0.3707, 0.9272], ["O", 0.3902, 0.9811, 0.8225], ["O", 0.4401, 0.372, 0.4863], ["O", 0.4784, 0.3053, 0.9609], ["O", 0.9329, 0.3873, 0.6522], ["O", 0.5811, 0.2273, 0.5702], ["O", 0.4879, 0.0272, 0.5035], ["O", 0.6329, 0.5267, 0.4771], ["Si", 0.7711, 0.9046, 0.7579], ["Si", 0.7216, 0.9768, 0.6709], ["O", 0.8944, 0.4863, 0.8647], ["O", 0.7094, 0.9714, 0.7204], ["O", 0.4993, 0.4479, 0.7349], ["O", 0.0989, 0.452, 0.4883], ["O", 0.6738, 0.1026, 0.6589], ["Mg", 0.7666, 0.509, 0.8235], ["Mg", 0.5311, 0.9947, 0.7841], ["Si", 0.3465, 0.0304, 0.6216], ["Si", 0.7792, 0.6346, 0.7332], ["Si", 0.5102, 0.5475, 0.6167], ["Mg", 0.5831, 0.736, 0.6711], ["O", 0.6806, 0.2994, 0.9192], ["O", 0.6195, 0.1415, 0.7743], ["O", 0.066, 0.5339, 0.9153], ["O", 0.0125, 0.1115, 0.6322], ["Mg", 0.9824, 0.0779, 0.7419], ["O", 0.271, 0.8519, 0.7362], ["Si", 0.4927, 0.9494, 0.5454], ["O", 0.704, 0.3796, 0.7041], ["Si", 0.0003, 0.5775, 0.8719], ["Si", 0.0195, 0.1978, 0.5929], ["O", 0.3253, 0.2991, 0.5643]]}, "structure_after_r2scan": {"lattice_angstrom": [[11.592, 0.0, 0.0], [0.0, 11.592, 0.0], [0.0, 0.0, 32.989]], "sites_fractional": [["Ge", 0.0088, 0.9909, 0.4295], ["Ge", 0.1987, 0.2166, 0.4416], ["Ge", 0.0248, 0.5112, 0.4394], ["Ge", 0.2379, 0.7528, 0.4428], ["Ge", 0.4699, 0.9652, 0.4491], ["Ge", 0.7281, 0.2603, 0.4383], ["Ge", 0.5024, 0.4548, 0.4486], ["Ge", 0.807, 0.8103, 0.4693], ["Ge", 0.118, 0.3689, 0.3932], ["Sn", 0.374, 0.1234, 0.4], ["Ge", 0.1299, 0.8635, 0.3906], ["Sn", 0.3809, 0.6127, 0.4061], ["Ge", 0.6157, 0.3724, 0.3908], ["Sn", 0.8654, 0.1303, 0.3962], ["Ge", 0.6415, 0.8595, 0.403], ["Sn", 0.8549, 0.6421, 0.4043], ["Ge", 0.9983, 0.2504, 0.3497], ["Ge", 0.249, 0.9963, 0.3512], ["Ge", 0.9948, 0.7442, 0.3517], ["Ge", 0.2513, 0.4957, 0.3539], ["Ge", 0.4977, 0.2484, 0.3502], ["Ge", 0.7385, 0.9923, 0.3529], ["Ge", 0.5052, 0.7494, 0.3562], ["Ge", 0.7468, 0.5017, 0.3531], ["Ge", 0.125, 0.125, 0.3089], ["Ge", 0.375, 0.375, 0.3089], ["Ge", 0.125, 0.625, 0.3089], ["Ge", 0.375, 0.875, 0.3089], ["Ge", 0.625, 0.125, 0.3089], ["Ge", 0.875, 0.375, 0.3089], ["Ge", 0.625, 0.625, 0.3089], ["Ge", 0.875, 0.875, 0.3089], ["Ge", 0.0041, 0.9959, 0.2665], ["Ge", 0.2459, 0.2541, 0.2665], ["Ge", 0.0041, 0.4959, 0.2665], ["Ge", 0.2459, 0.7541, 0.2665], ["Ge", 0.5041, 0.9959, 0.2665], ["Ge", 0.7459, 0.2541, 0.2665], ["Ge", 0.5041, 0.4959, 0.2665], ["Ge", 0.7459, 0.7541, 0.2665], ["Ge", 0.125, 0.375, 0.2211], ["Sn", 0.375, 0.125, 0.2211], ["Ge", 0.125, 0.875, 0.2211], ["Sn", 0.375, 0.625, 0.2211], ["Ge", 0.625, 0.375, 0.2211], ["Sn", 0.875, 0.125, 0.2211], ["Ge", 0.625, 0.875, 0.2211], ["Sn", 0.875, 0.625, 0.2211], ["Ge", 0.0041, 0.2541, 0.1757], ["Ge", 0.2459, 0.9959, 0.1757], ["Ge", 0.0041, 0.7541, 0.1757], ["Ge", 0.2459, 0.4959, 0.1757], ["Ge", 0.5041, 0.2541, 0.1757], ["Ge", 0.7459, 0.9959, 0.1757], ["Ge", 0.5041, 0.7541, 0.1757], ["Ge", 0.7459, 0.4959, 0.1757], ["Ge", 0.125, 0.125, 0.1332], ["Ge", 0.375, 0.375, 0.1332], ["Ge", 0.125, 0.625, 0.1332], ["Ge", 0.375, 0.875, 0.1332], ["Ge", 0.625, 0.125, 0.1332], ["Ge", 0.875, 0.375, 0.1332], ["Ge", 0.625, 0.625, 0.1332], ["Ge", 0.875, 0.875, 0.1332], ["Ge", 0.0015, 0.9973, 0.0901], ["Ge", 0.2413, 0.2644, 0.091], ["Ge", 0.9979, 0.5024, 0.0912], ["Ge", 0.252, 0.7504, 0.0915], ["Ge", 0.5036, 0.9963, 0.0907], ["Ge", 0.7553, 0.2462, 0.0902], ["Ge", 0.514, 0.4903, 0.0896], ["Ge", 0.7471, 0.7549, 0.0866], ["Ge", 0.1176, 0.3874, 0.0453], ["Sn", 0.3724, 0.1319, 0.0483], ["Ge", 0.1315, 0.8764, 0.0495], ["Sn", 0.3884, 0.6266, 0.0456], ["Ge", 0.6502, 0.3762, 0.0443], ["Sn", 0.8935, 0.1343, 0.0393], ["Ge", 0.6287, 0.8891, 0.0423], ["Sn", 0.8905, 0.6344, 0.0384], ["Ge", 0.0416, 0.2523, 0.9918], ["Ge", 0.2263, 0.0177, 0.0055], ["Ge", 0.034, 0.7687, 0.9952], ["Ge", 0.217, 0.5466, 0.005], ["Ge", 0.527, 0.2405, 0.0079], ["Ge", 0.7288, 0.0348, 0.9965], ["Ge", 0.5215, 0.75, 0.9999], ["Ge", 0.82, 0.4486, 0.9981], ["O", 0.0558, 0.493, 0.702], ["O", 0.1164, 0.6363, 0.4452], ["Si", 0.5728, 0.4681, 0.7036], ["Mg", 0.1587, 0.7653, 0.7783], ["O", 0.8607, 0.9533, 0.7739], ["O", 0.6137, 0.1349, 0.9827], ["Si", 0.182, 0.513, 0.9157], ["O", 0.632, 0.6023, 0.7029], ["O", 0.7155, 0.6794, 0.8316], ["Mg", 0.2919, 0.7589, 0.9354], ["O", 0.0219, 0.9772, 0.6947], ["O", 0.241, 0.471, 0.9589], ["O", 0.742, 0.8633, 0.8797], ["O", 0.0483, 0.6752, 0.7519], ["O", 0.0503, 0.713, 0.6724], ["O", 0.4152, 0.0642, 0.6535], ["O", 0.2947, 0.9611, 0.9601], ["Mg", 0.1113, 0.9846, 0.5897], ["O", 0.8235, 0.9552, 0.6571], ["O", 0.6568, 0.1253, 0.8517], ["Mg", 0.8177, 0.3658, 0.9092], ["Mg", 0.649, 0.7899, 0.5949], ["Si", 0.8383, 0.3823, 0.6091], ["O", 0.4646, 0.2191, 0.7075], ["O", 0.3119, 0.1274, 0.9005], ["Mg", 0.0378, 0.7149, 0.61], ["O", 0.5959, 0.4821, 0.8543], ["O", 0.4982, 0.9991, 0.9162], ["O", 0.2605, 0.1242, 0.71], ["O", 0.9098, 0.0212, 0.8672], ["O", 0.2637, 0.7589, 0.8248], ["O", 0.9883, 0.6652, 0.551], ["Mg", 0.5625, 0.0899, 0.6071], ["O", 0.1246, 0.5613, 0.6117], ["Si", 0.6202, 0.2107, 0.8145], ["Si", 0.8426, 0.2623, 0.7773], ["Si", 0.6575, 0.5879, 0.9466], ["O", 0.0774, 0.1978, 0.7487], ["O", 0.7946, 0.3789, 0.4652], ["O", 0.6783, 0.3801, 0.5321], ["Mg", 0.0769, 0.294, 0.8932], ["Mg", 0.5781, 0.7543, 0.8073], ["O", 0.481, 0.7953, 0.8543], ["O", 0.8646, 0.6015, 0.7066], ["O", 0.7385, 0.7636, 0.7444], ["Si", 0.3962, 0.101, 0.7013], ["O", 0.9082, 0.1716, 0.8081], ["Si", 0.0115, 0.627, 0.7087], ["Mg", 0.5252, 0.2114, 0.508], ["O", 0.929, 0.9049, 0.4651], ["O", 0.4286, 0.9873, 0.7282], ["O", 0.247, 0.3438, 0.6497], ["Si", 0.8583, 0.6157, 0.5564], ["O", 0.5568, 0.6564, 0.6181], ["Mg", 0.1029, 0.6058, 0.5108], ["O", 0.8136, 0.1875, 0.737], ["Si", 0.229, 0.2716, 0.6084], ["O", 0.5491, 0.5008, 0.9426], ["O", 0.6352, 0.1786, 0.467], ["O", 0.0752, 0.5849, 0.8401], ["O", 0.8771, 0.2685, 0.5825], ["O", 0.0877, 0.2955, 0.6025], ["O", 0.349, 0.8758, 0.4512], ["Si", 0.9571, 0.9799, 0.6514], ["O", 0.3077, 0.8874, 0.8914], ["O", 0.4935, 0.4704, 0.6604], ["O", 0.2911, 0.1918, 0.7887], ["O", 0.9046, 0.3441, 0.9712], ["Si", 0.3581, 0.0043, 0.9172], ["O", 0.3992, 0.0273, 0.5803], ["O", 0.6266, 0.864, 0.6499], ["Mg", 0.2951, 0.3788, 0.5211], ["O", 0.5905, 0.9353, 0.5681], ["O", 0.4379, 0.3645, 0.8928], ["O", 0.2099, 0.7514, 0.4974], ["O", 0.0092, 0.8865, 0.6195], ["Mg", 0.0731, 0.38, 0.7454], ["O", 0.4064, 0.7758, 0.6914], ["Mg", 0.1532, 0.0973, 0.5148], ["Mg", 0.7688, 0.9874, 0.8345], ["O", 0.2252, 0.1291, 0.6146], ["Si", 0.2342, 0.5901, 0.5839], ["Si", 0.2554, 0.8189, 0.5374], ["O", 0.6993, 0.3643, 0.6129], ["O", 0.7538, 0.0078, 0.9447], ["O", 0.9823, 0.8454, 0.9548], ["O", 0.5052, 0.2953, 0.8216], ["Mg", 0.248, 0.5901, 0.8422], ["Si", 0.2155, 0.2046, 0.7477], ["Si", 0.9588, 0.146, 0.8542], ["Si", 0.6131, 0.3516, 0.5745], ["O", 0.2146, 0.733, 0.5747], ["O", 0.9171, 0.2466, 0.8855], ["O", 0.6538, 0.9094, 0.7967], ["Mg", 0.6442, 0.1983, 0.7149], ["O", 0.2546, 0.6245, 0.901], ["Si", 0.764, 0.7255, 0.8734], ["O", 0.6454, 0.6578, 0.9888], ["Si", 0.727, 0.4639, 0.4967], ["O", 0.7791, 0.713, 0.5751], ["O", 0.9128, 0.3741, 0.762], ["O", 0.1968, 0.9448, 0.5405], ["Si", 0.3799, 0.8457, 0.7312], ["Mg", 0.5619, 0.8381, 0.9054], ["O", 0.462, 0.7705, 0.9511], ["Mg", 0.8797, 0.9247, 0.9163], ["Mg", 0.0806, 0.4313, 0.646], ["Mg", 0.2953, 0.2918, 0.9271], ["O", 0.3496, 0.5717, 0.61], ["O", 0.8995, 0.6961, 0.8819], ["O", 0.4553, 0.8112, 0.7706], ["O", 0.8658, 0.501, 0.5857], ["Mg", 0.8422, 0.4142, 0.7064], ["O", 0.1089, 0.0876, 0.4563], ["O", 0.2371, 0.5309, 0.5396], ["O", 0.0994, 0.0976, 0.9982], ["O", 0.2443, 0.3438, 0.7381], ["O", 0.2376, 0.9203, 0.6324], ["O", 0.6745, 0.6811, 0.9106], ["O", 0.2259, 0.2414, 0.4928], ["O", 0.7705, 0.5043, 0.9488], ["Mg", 0.6333, 0.1155, 0.915], ["O", 0.0401, 0.1132, 0.5566], ["O", 0.1267, 0.2687, 0.9482], ["O", 0.7322, 0.5369, 0.7672], ["O", 0.1664, 0.6843, 0.9803], ["O", 0.3709, 0.4716, 0.8234], ["O", 0.3964, 0.8311, 0.5389], ["O", 0.2052, 0.4003, 0.8874], ["Si", 0.4789, 0.4167, 0.8478], ["Mg", 0.3624, 0.3667, 0.6913], ["Mg", 0.2603, 0.1147, 0.8405], ["O", 0.5158, 0.4502, 0.5804], ["Mg", 0.1485, 0.8571, 0.6832], ["O", 0.0986, 0.1598, 0.8541], ["O", 0.808, 0.5665, 0.5127], ["Mg", 0.3852, 0.3505, 0.7771], ["O", 0.7269, 0.303, 0.8035], ["Si", 0.3551, 0.851, 0.8441], ["Si", 0.5368, 0.3675, 0.9283], ["O", 0.3615, 0.9784, 0.8234], ["O", 0.4406, 0.3593, 0.4849], ["O", 0.4561, 0.2991, 0.9626], ["O", 0.9051, 0.3845, 0.6518], ["O", 0.5634, 0.2221, 0.5683], ["O", 0.4734, 0.0263, 0.5035], ["O", 0.6183, 0.5273, 0.4741], ["Si", 0.7424, 0.8992, 0.7581], ["Si", 0.692, 0.9707, 0.6707], ["O", 0.8684, 0.4815, 0.8651], ["O", 0.685, 0.9672, 0.7201], ["O", 0.4691, 0.4426, 0.7346], ["O", 0.039, 0.4612, 0.4878], ["O", 0.6461, 0.0977, 0.659], ["Mg", 0.7382, 0.5037, 0.8237], ["Mg", 0.5002, 0.9915, 0.7845], ["Si", 0.3178, 0.0257, 0.6213], ["Si", 0.7477, 0.6289, 0.7332], ["Si", 0.4832, 0.5402, 0.6161], ["Mg", 0.5487, 0.73, 0.6713], ["O", 0.6533, 0.2973, 0.9192], ["O", 0.5881, 0.1386, 0.7747], ["O", 0.0407, 0.5339, 0.916], ["O", 0.9763, 0.1076, 0.6304], ["Mg", 0.9525, 0.0722, 0.7411], ["O", 0.2392, 0.8514, 0.7363], ["Si", 0.4686, 0.9493, 0.546], ["O", 0.6742, 0.3736, 0.7035], ["Si", 0.9734, 0.5736, 0.8726], ["Si", 0.9914, 0.1951, 0.5917], ["O", 0.3067, 0.2977, 0.5708]]}, "definitions": "The barrier for holes is the channel's valence edge less the insulator's, and that for electrons is the insulator's conduction edge less the channel's. By our own rule, the glass's valence edge passes over one filled level for every 20 anions, which in oxides usually puts it 0.2 to 0.7 eV under the highest, and with nitrogen can put it further. Its conduction edge passes over up to as many empty levels that are spread over fewer than ten atoms.", "notes_on_the_results": {"caveats": ["The channel has next to no gap in this calculation, and any that the real one has would lower the barrier for electrons."]}, "run_times": ["r²SCAN and HSE06 on the channel's crystal in our DFT code (8 atoms): 55 s on 16 vCPUs (Intel Xeon).", "melt, quench and vibrations of the glass with PET-MAD, 6 runs (120 atoms): 3,242 to 4,259 s each on 4 vCPUs (AMD EPYC).", "r²SCAN relaxation of the glass in our DFT code, 6 runs (120 atoms): 161 to 710 s each on 16 vCPUs (Intel Xeon).", "levels of the glass in our DFT code, once with HSE06 and twice with dielectric-dependent PBE0, 6 runs (120 atoms): 285 to 844 s each on 16 vCPUs (AMD EPYC, Intel Xeon).", "melt and quench of the insulator on the channel with PET-MAD, 10 runs (259 atoms): 1,016 to 1,656 s each on 16 vCPUs (AMD EPYC).", "r²SCAN relaxation of the stack in our DFT code, 10 runs (259 atoms): 258 to 448 s each on 16 vCPUs (AMD EPYC, Intel Xeon)."]}